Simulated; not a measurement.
{"formula": "ZrPd12In3", "space_group": "P4/mmm", "property": "relaxed structure and formation energy", "method": {"name": "r²SCAN", "program": "dft", "known_error": "On alloys and other crystals with few anions or none in our tests, it missed measured formation enthalpies by 0.05 eV per atom and volumes by 1.5% on average. Its competing phases and elements may have used any of our builds. Put on one zero, their energies agreed within 0.13 meV per atom in nine of ten, but about one magnetic run in fifty ended in another state."}, "notes": ["A learned potential took the relaxation's first steps, and DFT finished it. No distortion of lower symmetry was looked for, except any that an order of spins or orbitals brings, so the crystal may be unstable against one.", "The hull is built from a list of measured and predicted phases of these elements, in the same method. Most of those were relaxed by a learned potential and then loosely by DFT, which in a few left the potential's cell as it was.", "In our tests the cohesive energies of 22 transition metals missed by 0.4 eV per atom on average, and a compound carries its elements' errors in proportion.", "The states at the Fermi level are averaged over about 0.1 eV.", "A label such as Pd1 counts that element's sites, in the structure's order.", "The formation energy is relative to ω-Zr (lower in r²SCAN than its usual form), fcc Pd (ferromagnetic in r²SCAN, unlike the real metal; the moments lower that metal by about 10 meV per Pd atom) and tetragonal In.", "Our list of phases has no other structure of this formula, so none was compared."], "values": {"formation_energy_eV_per_atom": -0.587, "energy_above_hull_meV_per_atom": 17, "cohesive_energy_eV_per_atom": 4.47, "band_gap_eV": 0.0, "states_at_fermi_level_per_eV_per_atom": 0.56, "unenhanced_sommerfeld_coefficient_mJ_per_K2_per_mol_of_atoms": 1.33, "density_g_per_cm3": 11.11, "volume_Å3_per_atom": 16.0, "magnetic_order": "none", "dimensions_of_bonding": 3, "is_polar": false, "nearest_neighbours_Å": {"Pd–In": 2.81, "Pd–Pd": 2.81, "Zr–Pd": 2.81}, "neighbours": {"Zr": "12 Pd (8 at 2.81 and 4 at 2.83 Å) [cuboctahedron]", "Pd1": "8 Pd at 2.81 Å and 4 Zr at 2.83 Å [cuboctahedron]", "Pd2, Pd3 and Pd5": "4 In at 2.81 to 2.83 Å and 8 Pd at 2.83 to 2.85 Å [cuboctahedron]", "Pd4": "2 Zr at 2.81 Å, 8 Pd (2 at 2.81 and 6 at 2.83 Å) and 2 In at 2.87 Å [cuboctahedron]", "In1 and In2": "12 Pd at 2.81 to 2.87 Å [cuboctahedron]"}, "shortest_distances_of_other_pairs_Å": {"In–In": 3.98, "Zr–Zr": 4.0}, "lowest_mixture_of_other_formulas": [{"formula": "Pd3In", "space_group": "I4/mmm", "share_of_atoms": 0.5, "formation_energy_eV_per_atom": -0.503, "structure_is_from": "the Materials Project"}, {"formula": "ZrPd6In", "space_group": "P4/mmm", "share_of_atoms": 0.5, "formation_energy_eV_per_atom": -0.705, "structure_is_from": "Alexandria"}], "energy_above_that_mixture_meV_per_atom": 17}, "structure": {"cell": {"a": 3.996, "c": 16.032}, "sites": [["Zr", "1a", 0, 0, 0], ["Pd", "1c", 0.5, 0.5, 0], ["Pd", "1d", 0.5, 0.5, 0.5], ["Pd", "2h", 0.5, 0.5, 0.2479], ["Pd", "4i", 0, 0.5, 0.1229], ["Pd", "4i", 0, 0.5, 0.3747], ["In", "1b", 0, 0, 0.5], ["In", "2g", 0, 0, 0.2518]], "relaxed_in": "r²SCAN", "before_relaxation": {"source": "a calculated one from the Alexandria database", "space_group": "P4/mmm", "cell": {"a": 4.037, "c": 16.17}, "sites": [["Zr", "1a", 0, 0, 0], ["Pd", "1c", 0.5, 0.5, 0], ["Pd", "1d", 0.5, 0.5, 0.5], ["Pd", "2h", 0.5, 0.5, 0.2482], ["Pd", "4i", 0, 0.5, 0.1229], ["Pd", "4i", 0, 0.5, 0.3747], ["In", "1b", 0, 0, 0.5], ["In", "2g", 0, 0, 0.2516]]}}, "notes_on_the_results": {"notes": ["The relaxed crystal is itself among the listed phases, one from Alexandria.", "No lower state came from starting with parallel spins."]}, "run_times": {"relaxation_and_ground_state": ["The learned potential PET-MAD, first guess at the structure, which DFT may not use (16 atoms): 19 s on 4 vCPUs (AMD EPYC).", "r²SCAN single point, 2 runs (16 atoms): 20 s (243 k-points, light settings) and 25 s (32 k-points, spin-polarised) on 4 vCPUs (Intel Xeon).", "r²SCAN single point, 3 runs (16 atoms): from 13 s (243 k-points, spin-polarised, light settings) to 27 s (864 k-points) on 16 vCPUs (Intel Xeon), summing to 58 s.", "r²SCAN relaxation (16 atoms, 196 k-points, 4 steps): 13 s on 16 vCPUs (Intel Xeon).", "r²SCAN single point with band energies (16 atoms, 196 k-points, bands at 111 k-points): 61 s on 16 vCPUs (Intel Xeon).", "Together these used 39 vCPU-minutes."]}}